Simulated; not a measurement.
{"series": "Ions by the loss of X from Co(O)X, in the gas", "what_changes": "the ligand X", "about": "These values are gathered from the members' own records, and the series may have further members that aren't given here. A pair of members is compared in the methods that have both. The methods disagree on it if two put it in opposite orders, each by more than any stated margin, and it's otherwise too close to tell if one is within that margin. Signs are counted likewise. A percentage is null where the mean size is within the margin. Agreement between methods doesn't show that they're right.", "quantities": [{"quantity": "the threshold at 0 K of dissociative attachment, with the electron on what is lost, in eV", "methods_and_checks": ["A threshold is the least energy that an electron has to bring for the parts at rest, with no barrier or resonance calculated, and a negative one means that the step gives out energy. Single points in PySCF, in a triple-zeta basis with diffuse functions (quadruple zeta for CCSD(T)), on ωB97X-D3(BJ) structures, with a shared spin–orbit shift and, unless the value is vertical, zero-point energy. A member may never have been made. Each ion has the lowest form that any start reached. Other isomers weren't searched for, and may lie lower. Thresholds of attachment aren't checked against measurements."], "members": [{"member": "e⁻ + Co(O)H → CoO + H⁻ (X = H)", "note": "The double hybrid lies 0.72 eV outside the other functionals' range for this value. Either side may be wrong, as where one determinant describes a species badly. In the reference determinant of B2GP-PLYP-D3(BJ), CoO is a mixture of spins (⟨S²⟩ is 4.24, against 3.75 for a pure quartet), which makes B2GP-PLYP-D3(BJ) less sure.", "ωB97M-V": 1.66, "PBE0-D3(BJ)": 1.88, "r²SCAN-D4": 1.86, "B2GP-PLYP-D3(BJ)": 2.61, "CCSD(T)": 1.77}, {"member": "e⁻ + CoOF → CoO + F⁻ (X = F)", "note": "In the reference determinant of B2GP-PLYP-D3(BJ), CoO is a mixture of spins (⟨S²⟩ is 4.24, against 3.75 for a pure quartet), which makes B2GP-PLYP-D3(BJ) less sure.", "ωB97M-V": 1.58, "PBE0-D3(BJ)": 1.8, "r²SCAN-D4": 1.92, "B2GP-PLYP-D3(BJ)": 2.33, "CCSD(T)": 1.73}, {"member": "e⁻ + CoOCl → CoO + Cl⁻ (X = Cl)", "note": "In the reference determinant of B2GP-PLYP-D3(BJ), CoO is a mixture of spins (⟨S²⟩ is 4.24, against 3.75 for a pure quartet), which makes B2GP-PLYP-D3(BJ) less sure.", "ωB97M-V": 0.37, "PBE0-D3(BJ)": 0.61, "r²SCAN-D4": 0.67, "B2GP-PLYP-D3(BJ)": 1.2, "CCSD(T)": 0.51}, {"member": "e⁻ + CoOBr → CoO + Br⁻ (X = Br)", "note": "In the reference determinant of B2GP-PLYP-D3(BJ), CoO is a mixture of spins (⟨S²⟩ is 4.24, against 3.75 for a pure quartet), which makes B2GP-PLYP-D3(BJ) less sure.", "ωB97M-V": 0.07, "PBE0-D3(BJ)": 0.31, "r²SCAN-D4": 0.37, "B2GP-PLYP-D3(BJ)": 0.92, "CCSD(T)": 0.18}, {"member": "e⁻ + CoOI → CoO + I⁻ (X = I)", "note": "In the reference determinant of B2GP-PLYP-D3(BJ), CoO is a mixture of spins (⟨S²⟩ is 4.24, against 3.75 for a pure quartet), which makes B2GP-PLYP-D3(BJ) less sure.", "ωB97M-V": -0.29, "PBE0-D3(BJ)": -0.04, "r²SCAN-D4": 0.02, "B2GP-PLYP-D3(BJ)": 0.61, "CCSD(T)": -0.18}, {"member": "e⁻ + CoO(OH) → CoO + OH⁻ (X = OH, hydroxo)", "note": "In the reference determinant of B2GP-PLYP-D3(BJ), CoO is a mixture of spins (⟨S²⟩ is 4.24, against 3.75 for a pure quartet), which makes B2GP-PLYP-D3(BJ) less sure.", "ωB97M-V": 2.1, "PBE0-D3(BJ)": 2.34, "r²SCAN-D4": 2.42, "B2GP-PLYP-D3(BJ)": 2.83, "CCSD(T)": 2.19}], "agreement": {"margin": 0.05, "all methods": {"on_each_member's_sign": {"agree": 5, "disagree": 1}, "on_each_pair's_order": {"agree": 14, "disagree": 1}}, "PBE0-D3(BJ) against ωB97M-V": {"on_each_member's_sign": {"agree": 5, "disagree": 0, "too_close_to_tell": 1}, "on_each_pair's_order": {"agree": 15, "disagree": 0}, "mean_difference": 0.235, "mean_absolute_difference_as_percent_of_the_mean_size": 23.2, "mean_absolute_difference_in_changes_between_members_as_percent_of_their_mean_size": 1.2}, "r²SCAN-D4 against ωB97M-V": {"on_each_member's_sign": {"agree": 5, "disagree": 0, "too_close_to_tell": 1}, "on_each_pair's_order": {"agree": 14, "disagree": 1}, "mean_difference": 0.295, "mean_absolute_difference_as_percent_of_the_mean_size": 29.2, "mean_absolute_difference_in_changes_between_members_as_percent_of_their_mean_size": 4.3}, "B2GP-PLYP-D3(BJ) against ωB97M-V": {"on_each_member's_sign": {"agree": 5, "disagree": 1}, "on_each_pair's_order": {"agree": 15, "disagree": 0}, "mean_difference": 0.835, "mean_absolute_difference_as_percent_of_the_mean_size": 82.5, "mean_absolute_difference_in_changes_between_members_as_percent_of_their_mean_size": 8.8}, "CCSD(T) against ωB97M-V": {"on_each_member's_sign": {"agree": 6, "disagree": 0}, "on_each_pair's_order": {"agree": 14, "disagree": 0, "too_close_to_tell": 1}, "mean_difference": 0.118, "mean_absolute_difference_as_percent_of_the_mean_size": 11.7, "mean_absolute_difference_in_changes_between_members_as_percent_of_their_mean_size": 2.2}}}, {"quantity": "the threshold at 0 K of dissociative ionisation, in eV", "methods_and_checks": ["A threshold is the least energy that an electron has to bring for the parts at rest, with no barrier or resonance calculated, and a negative one means that the step gives out energy. Single points in PySCF, in a triple-zeta basis with diffuse functions (quadruple zeta for CCSD(T)), on ωB97X-D3(BJ) structures, with a shared spin–orbit shift and, unless the value is vertical, zero-point energy. A member may never have been made. Each ion has the lowest form that any start reached. Other isomers weren't searched for, and may lie lower. The check that follows covers only the members that are marked as within it. On 16 measured thresholds of dissociative ionisation (of halomethanes, three hydrides and three carbonyls), ωB97M-V is off by a mean of 0.25 eV (2.1%), which passes the limit of 3% that was set beforehand, as do its trends."], "members": [{"member": "e⁻ + Co(O)H → CoO⁺ + H + 2 e⁻ (X = H)", "ωB97M-V": 11.12, "PBE0-D3(BJ)": 11.05, "r²SCAN-D4": 11.19, "B2GP-PLYP-D3(BJ)": 11.19, "CCSD(T)": 11.18}, {"member": "e⁻ + CoOF → CoO⁺ + F + 2 e⁻ (X = F)", "ωB97M-V": 13.62, "PBE0-D3(BJ)": 13.6, "r²SCAN-D4": 13.86, "B2GP-PLYP-D3(BJ)": 13.76, "CCSD(T)": 13.75}, {"member": "e⁻ + CoOCl → CoO⁺ + Cl + 2 e⁻ (X = Cl)", "ωB97M-V": 12.65, "PBE0-D3(BJ)": 12.71, "r²SCAN-D4": 12.9, "B2GP-PLYP-D3(BJ)": 12.79, "CCSD(T)": 12.71}, {"member": "e⁻ + CoOBr → CoO⁺ + Br + 2 e⁻ (X = Br)", "ωB97M-V": 12.0, "PBE0-D3(BJ)": 12.16, "r²SCAN-D4": 12.35, "B2GP-PLYP-D3(BJ)": 12.23, "CCSD(T)": 12.13}, {"member": "e⁻ + CoOI → CoO⁺ + I + 2 e⁻ (X = I)", "ωB97M-V": 11.33, "PBE0-D3(BJ)": 11.52, "r²SCAN-D4": 11.68, "B2GP-PLYP-D3(BJ)": 11.6, "CCSD(T)": 11.44}, {"member": "e⁻ + CoO(OH) → CoO⁺ + OH + 2 e⁻ (X = OH, hydroxo)", "ωB97M-V": 12.5, "PBE0-D3(BJ)": 12.51, "r²SCAN-D4": 12.69, "B2GP-PLYP-D3(BJ)": 12.65, "CCSD(T)": 12.66}], "agreement": {"margin": 0.05, "all methods": {"on_each_member's_sign": {"agree": 6, "disagree": 0}, "on_each_pair's_order": {"agree": 14, "disagree": 0, "too_close_to_tell": 1}}, "PBE0-D3(BJ) against ωB97M-V": {"on_each_member's_sign": {"agree": 6, "disagree": 0}, "on_each_pair's_order": {"agree": 15, "disagree": 0}, "mean_difference": 0.055, "mean_absolute_difference_as_percent_of_the_mean_size": 0.7, "mean_absolute_difference_in_changes_between_members_as_percent_of_their_mean_size": 11.1}, "r²SCAN-D4 against ωB97M-V": {"on_each_member's_sign": {"agree": 6, "disagree": 0}, "on_each_pair's_order": {"agree": 15, "disagree": 0}, "mean_difference": 0.242, "mean_absolute_difference_as_percent_of_the_mean_size": 2.0, "mean_absolute_difference_in_changes_between_members_as_percent_of_their_mean_size": 11.1}, "B2GP-PLYP-D3(BJ) against ωB97M-V": {"on_each_member's_sign": {"agree": 6, "disagree": 0}, "on_each_pair's_order": {"agree": 15, "disagree": 0}, "mean_difference": 0.167, "mean_absolute_difference_as_percent_of_the_mean_size": 1.4, "mean_absolute_difference_in_changes_between_members_as_percent_of_their_mean_size": 7.5}, "CCSD(T) against ωB97M-V": {"on_each_member's_sign": {"agree": 6, "disagree": 0}, "on_each_pair's_order": {"agree": 14, "disagree": 0, "too_close_to_tell": 1}, "mean_difference": 0.108, "mean_absolute_difference_as_percent_of_the_mean_size": 0.9, "mean_absolute_difference_in_changes_between_members_as_percent_of_their_mean_size": 4.3}}}, {"quantity": "the threshold at 0 K of dissociative attachment, with the electron on what remains, in eV", "methods_and_checks": ["A threshold is the least energy that an electron has to bring for the parts at rest, with no barrier or resonance calculated, and a negative one means that the step gives out energy. Single points in PySCF, in a triple-zeta basis with diffuse functions (quadruple zeta for CCSD(T)), on ωB97X-D3(BJ) structures, with a shared spin–orbit shift and, unless the value is vertical, zero-point energy. A member may never have been made. Each ion has the lowest form that any start reached. Other isomers weren't searched for, and may lie lower. Thresholds of attachment aren't checked against measurements."], "members": [{"member": "e⁻ + Co(O)H → CoO⁻ + H (X = H)", "note": "The triplet of CoO⁻ lies too close to its quintet to be sure of its spin.", "ωB97M-V": 0.91, "PBE0-D3(BJ)": 0.9, "r²SCAN-D4": 0.96, "B2GP-PLYP-D3(BJ)": 1.17, "CCSD(T)": 0.93}, {"member": "e⁻ + CoOF → CoO⁻ + F (X = F)", "note": "The triplet of CoO⁻ lies too close to its quintet to be sure of its spin.", "ωB97M-V": 3.41, "PBE0-D3(BJ)": 3.45, "r²SCAN-D4": 3.63, "B2GP-PLYP-D3(BJ)": 3.74, "CCSD(T)": 3.51}, {"member": "e⁻ + CoOCl → CoO⁻ + Cl (X = Cl)", "note": "The triplet of CoO⁻ lies too close to its quintet to be sure of its spin.", "ωB97M-V": 2.44, "PBE0-D3(BJ)": 2.56, "r²SCAN-D4": 2.67, "B2GP-PLYP-D3(BJ)": 2.76, "CCSD(T)": 2.47}, {"member": "e⁻ + CoOBr → CoO⁻ + Br (X = Br)", "note": "The triplet of CoO⁻ lies too close to its quintet to be sure of its spin.", "ωB97M-V": 1.79, "PBE0-D3(BJ)": 2.0, "r²SCAN-D4": 2.12, "B2GP-PLYP-D3(BJ)": 2.21, "CCSD(T)": 1.88}, {"member": "e⁻ + CoOI → CoO⁻ + I (X = I)", "note": "The triplet of CoO⁻ lies too close to its quintet to be sure of its spin.", "ωB97M-V": 1.12, "PBE0-D3(BJ)": 1.37, "r²SCAN-D4": 1.45, "B2GP-PLYP-D3(BJ)": 1.57, "CCSD(T)": 1.2}, {"member": "e⁻ + CoO(OH) → CoO⁻ + OH (X = OH, hydroxo)", "note": "The triplet of CoO⁻ lies too close to its quintet to be sure of its spin.", "ωB97M-V": 2.29, "PBE0-D3(BJ)": 2.36, "r²SCAN-D4": 2.46, "B2GP-PLYP-D3(BJ)": 2.62, "CCSD(T)": 2.41}], "agreement": {"margin": 0.05, "all methods": {"on_each_member's_sign": {"agree": 6, "disagree": 0}, "on_each_pair's_order": {"agree": 15, "disagree": 0}}, "PBE0-D3(BJ) against ωB97M-V": {"on_each_member's_sign": {"agree": 6, "disagree": 0}, "on_each_pair's_order": {"agree": 15, "disagree": 0}, "mean_difference": 0.113, "mean_absolute_difference_as_percent_of_the_mean_size": 5.9, "mean_absolute_difference_in_changes_between_members_as_percent_of_their_mean_size": 11.0}, "r²SCAN-D4 against ωB97M-V": {"on_each_member's_sign": {"agree": 6, "disagree": 0}, "on_each_pair's_order": {"agree": 15, "disagree": 0}, "mean_difference": 0.222, "mean_absolute_difference_as_percent_of_the_mean_size": 11.1, "mean_absolute_difference_in_changes_between_members_as_percent_of_their_mean_size": 11.1}, "B2GP-PLYP-D3(BJ) against ωB97M-V": {"on_each_member's_sign": {"agree": 6, "disagree": 0}, "on_each_pair's_order": {"agree": 15, "disagree": 0}, "mean_difference": 0.352, "mean_absolute_difference_as_percent_of_the_mean_size": 17.6, "mean_absolute_difference_in_changes_between_members_as_percent_of_their_mean_size": 7.4}, "CCSD(T) against ωB97M-V": {"on_each_member's_sign": {"agree": 6, "disagree": 0}, "on_each_pair's_order": {"agree": 15, "disagree": 0}, "mean_difference": 0.0733, "mean_absolute_difference_as_percent_of_the_mean_size": 3.7, "mean_absolute_difference_in_changes_between_members_as_percent_of_their_mean_size": 4.2}}}]}